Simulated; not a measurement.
{"formula": "BaSr2Hf2O7", "space_group": "I4/mmm", "property": "dielectric response", "method": {"name": "r²SCAN perturbation theory, at 0 K", "program": "dft", "known_error": "In our tests against measurements, in r²SCAN, electronic permittivities under 5, in transition metals' compounds, were typically 10% off (4 crystals), and static ones over 40 were from 6 to 130% too high, the largest worst (8, mostly measured at room temperature)."}, "notes": ["The indices and the reflectance, at normal incidence, hold well below the gap and above the vibrations, and the polarisability is by Clausius and Mossotti's relation. A single permittivity is a mean over directions, and the single index and the reflectance follow from the mean electronic permittivity. The principal indices are listed lowest first, and the birefringence is their spread.", "Tensors have x along a and y in the plane of a and b, and a Born tensor is that of the atom at its site's listed position, with a row for each direction of the field. An element's sites are numbered in the structure's order.", "The listed frequencies are harmonic, at Γ and transverse, with each degenerate set given once. Stability away from Γ wasn't calculated.", "The values leave out spin–orbit coupling.", "The remaining notes are on the crystal's structure and ground state.", "The gap in r²SCAN is typically 20 to 30% too narrow, by our tests."], "values": {"static_permittivity": 46.3, "electronic_permittivity": 3.99, "ionic_permittivity": 42.3, "refractive_index": 2.0, "principal_refractive_indices": [1.995, 1.995, 2.002], "birefringence": 0.007, "reflectance_below_the_gap": 0.111, "electronic_polarisability_Å3_per_formula_unit": 21.4, "static_permittivity_tensor": [[60.0, 0, 0], [0, 60.0, 0], [0, 0, 18.8]], "electronic_permittivity_tensor": [[3.98, 0, 0], [0, 3.98, 0], [0, 0, 4.01]], "born_charges_e": [{"site": "Ba", "mean": 2.69, "tensor": [[2.77, 0, 0], [0, 2.77, 0], [0, 0, 2.52]]}, {"site": "Sr", "mean": 2.49, "tensor": [[2.31, 0, 0], [0, 2.31, 0], [0, 0, 2.85]]}, {"site": "Hf", "mean": 5.5, "tensor": [[5.63, 0, 0], [0, 5.63, 0], [0, 0, 5.25]]}, {"site": "O1", "mean": -2.74, "tensor": [[-2.09, 0, 0], [0, -2.09, 0], [0, 0, -4.05]]}, {"site": "O2", "mean": -2.51, "tensor": [[-1.87, 0, 0], [0, -1.87, 0], [0, 0, -3.78]]}, {"site": "O3", "mean": -2.73, "tensor": [[-4.47, 0, 0], [0, -1.94, 0], [0, 0, -1.78]]}], "infrared_active_frequencies_cm-1": [63, 96, 131, 164, 168, 210, 257, 266, 498, 565, 685], "permittivity_that_each_adds": [19.8, 8.97, 0.58, 1.48, 0.77, 5.76, 0.45, 3.07, 0.51, 0.88, 0.0], "other_optical_frequencies_cm-1": [59, 98, 144, 188, 213, 218, 234, 250, 408, 561, 619], "highest_polar_longitudinal_frequency_cm-1": 704}, "structure": {"cell": {"a": 4.137, "c": 21.031}, "sites": [["Ba", "2a", 0, 0, 0], ["Sr", "4e", 0, 0, 0.1869], ["Hf", "4e", 0, 0, 0.3986], ["O", "2b", 0, 0, 0.5], ["O", "4e", 0, 0, 0.301], ["O", "8g", 0, 0.5, 0.1008]], "relaxed_in": "r²SCAN", "starting_structure": "a calculated one, made by putting other elements into a structure from the Materials Project or the Crystallography Open Database and relaxing it with the learned potential PET-OMat"}, "ground_state": {"method": "r²SCAN", "program": "dft", "energy_above_hull_meV_per_atom": 12, "magnetic_order": "none"}, "notes_on_the_results": {"notes": ["Of the 42.3 that the ions add to the mean permittivity, 19.8 comes from the vibration at 63 cm⁻¹ (kinetic energy 63% Sr and 25% O), 8.97 from that at 96 cm⁻¹ (71% Ba and 20% O) and 5.76 from that at 210 cm⁻¹ (82% O and 17% Hf). The polar vibrations' mean frequency, weighted by what each adds and taken over inverse squares, is 82 cm⁻¹.", "The lowest optical vibration's kinetic energy is 70% Sr and 24% Hf, and the highest one's 98% O.", "The structure's symmetry forbids piezoelectricity."]}, "run_times": {"this_property": ["r²SCAN DFPT Γ-point phonons, permittivity and Born charges with their ground state (12 atoms, 64 k-points, further k-points of its own for the field's response): 29 s on 16 vCPUs (AMD EPYC)."]}}